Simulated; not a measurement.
{"formula": "Sc2BiSb", "space_group": "P6_3/mmc", "property": "relaxed structure and formation energy", "method": {"name": "r²SCAN+rVV10", "program": "dft", "known_error": "On compounds with a large volume per atom in our tests, it missed measured formation enthalpies by 0.06 eV per atom and volumes by 1.7% on average. Its competing phases and elements may have used one too. Put on one zero, their energies agreed within 0.13 meV per atom in nine of ten, but about one magnetic run in fifty ended in another state."}, "notes": ["A learned potential took the relaxation's first steps, and DFT finished it. No distortion of lower symmetry was looked for, except any that an order of spins or orbitals brings, so the crystal may be unstable against one.", "The values with spin–orbit coupling rest on a further run, with no atom moved. All the others leave it out.", "The hull is built from a list of measured and predicted phases of these elements, in the same method. Most of those were relaxed by a learned potential and then loosely by DFT, which in a few left the potential's cell as it was.", "In our tests the cohesive energies of 22 transition metals missed by 0.4 eV per atom on average, and a compound carries its elements' errors in proportion.", "Without spin–orbit coupling, which lowers free atoms of Tl, Pb, Bi and Po, the cohesive energy is too high.", "The states at the Fermi level are averaged over about 0.1 eV.", "The formation energy is relative to hcp Sc (ferromagnetic in r²SCAN+rVV10, unlike the real metal; the moments lower that metal by about 40 meV per Sc atom), rhombohedral Bi and rhombohedral Sb."], "structure": {"cell": {"a": 4.19, "c": 13.775}, "sites": [["Sc", "4f", "1/3", "2/3", 0.6197], ["Bi", "2c", "1/3", "2/3", 0.25], ["Sb", "2a", 0, 0, 0]], "relaxed_in": "r²SCAN+rVV10", "before_relaxation": {"source": "a guess, made by putting other elements into another crystal's structure, and relaxing or resizing it with learned potentials", "space_group": "P6_3/mmc", "cell": {"a": 4.182, "c": 14.053}, "sites": [["Sc", "4f", "1/3", "2/3", 0.6178], ["Bi", "2c", "1/3", "2/3", 0.25], ["Sb", "2a", 0, 0, 0]]}}, "values": {"formation_energy_eV_per_atom": -1.001, "energy_above_hull_meV_per_atom": 0, "cohesive_energy_eV_per_atom": 4.44, "band_gap_eV": 0.0, "states_at_fermi_level_per_eV_per_atom": 0.19, "unenhanced_sommerfeld_coefficient_mJ_per_K2_per_mol_of_atoms": 0.44, "density_g_per_cm3": 6.67, "volume_Å3_per_atom": 26.17, "magnetic_order": "none", "formation_energy_with_spin_orbit_eV_per_atom": -0.993, "band_gap_with_spin_orbit_eV": 0.0, "states_at_fermi_level_with_spin_orbit_per_eV_per_atom": 0.21, "dimensions_of_bonding": 3, "is_polar": false, "nearest_neighbours_Å": {"Sc–Sb": 2.93, "Sc–Bi": 3.01}, "neighbours": {"Sc": "3 Sb at 2.93 Å, 3 Bi at 3.01 Å and 1 Sc at 3.59 Å", "Bi": "6 Sc at 3.01 Å [trigonal prism]", "Sb": "6 Sc at 2.93 Å [octahedron]"}, "lowest_mixture_of_other_formulas": [{"formula": "ScSb", "space_group": "Fm-3m", "share_of_atoms": 0.5, "formation_energy_eV_per_atom": -1.13, "structure_is_from": "the Materials Project"}, {"formula": "ScBi", "space_group": "P6_3/mmc", "share_of_atoms": 0.5, "formation_energy_eV_per_atom": -0.864, "structure_is_from": "our own calculations"}], "energy_above_that_mixture_meV_per_atom": -5}, "notes_on_the_results": {"notes": ["An estimate puts this formula's other structure higher. It rests on a stored DFT result in the DFT code's r²SCAN, shifted by a fit to the scale of the DFT code's r²SCAN+rVV10. Only the shift depends on a structure that a learned potential relaxed. The nearest is in space group Pbcm, and is estimated to lie about 10 meV per atom higher.", "The relaxed crystal is itself among the listed phases, one built by analogy with a form of Sc₂CBi.", "No lower state came from starting with parallel spins.", "Its electrons could fill whole bands, but these overlap the next by at least 1.18 eV."]}, "run_times": {"relaxation_and_ground_state": ["The learned potential PET-MAD, first guess at the structure, which DFT may not use (8 atoms): 9 s on 4 vCPUs (Intel Xeon).", "r²SCAN+rVV10 single point, 5 runs (8 atoms): from 10 s (243 k-points, light settings) to 20 s (576 k-points) on 4 vCPUs (AMD EPYC), summing to 71 s.", "r²SCAN+rVV10 relaxation (8 atoms, 243 k-points, 5 steps): 10 s on 16 vCPUs (AMD EPYC).", "r²SCAN+rVV10 single point with band energies (8 atoms, 300 k-points, bands at 108 k-points): 10 s on 16 vCPUs (AMD EPYC).", "r²SCAN+rVV10 single point with density of states (8 atoms, 147 k-points, 1,176-point k-mesh for the density of states): 7 s on 16 vCPUs (AMD EPYC).", "r²SCAN+rVV10+SOC single point with density of states (8 atoms, 147 k-points, 1,176-point k-mesh for the density of states): 20 s on 16 vCPUs (AMD EPYC).", "Together these used 18 vCPU-minutes."]}}